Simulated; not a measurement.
{"series": "Ions by the loss of NtBu from M(NtBu)Br3, in the gas", "what_changes": "the central atom, M", "about": "These values are gathered from the members' own records, and the series may have further members that aren't given here. A pair of members is compared in the methods that have both. The methods disagree on it if two put it in opposite orders, each by more than any stated margin, and it's otherwise too close to tell if one is within that margin. Signs are counted likewise. A percentage is null where the mean size is within the margin. Agreement between methods doesn't show that they're right.", "quantities": [{"quantity": "the threshold at 0 K of dissociative attachment, with the electron on what is lost, in eV", "methods_and_checks": ["A threshold is the least energy that an electron has to bring for the parts at rest, with no barrier or resonance calculated, and a negative one means that the step gives out energy. Single points in PySCF, in a triple-zeta basis with diffuse functions (quadruple zeta for CCSD(T)), on ωB97X-D3(BJ) structures, with a shared spin–orbit shift and, unless the value is vertical, zero-point energy. A member may never have been made. Each ion has the lowest form that any start reached. Other isomers weren't searched for, and may lie lower. Thresholds of attachment aren't checked against measurements."], "members": [{"member": "e⁻ + V(NtBu)Br3 → VBr3 + NtBu⁻", "note": "The double hybrid lies 1.33 eV outside the other functionals' range for this value. Either side may be wrong, as where one determinant describes a species badly. In B2GP-PLYP-D3(BJ), VBr3 slid away from the electronic state that it started in.", "ωB97M-V": 3.23, "PBE0-D3(BJ)": 3.48, "r²SCAN-D4": 3.95, "B2GP-PLYP-D3(BJ)": 5.28}, {"member": "e⁻ + Nb(NtBu)Br3 → NbBr3 + NtBu⁻", "note": "The double hybrid lies 0.65 eV outside the other functionals' range for this value. Either side may be wrong, as where one determinant describes a species badly.", "ωB97M-V": 5.19, "PBE0-D3(BJ)": 5.31, "r²SCAN-D4": 5.29, "B2GP-PLYP-D3(BJ)": 5.95}, {"member": "e⁻ + Ta(NtBu)Br3 → TaBr3 + NtBu⁻", "note": "The singlet of TaBr3 lies too close to its triplet to be sure of its spin.", "ωB97M-V": 5.98, "PBE0-D3(BJ)": 6.05, "r²SCAN-D4": 5.98, "B2GP-PLYP-D3(BJ)": 6.6}], "agreement": {"margin": 0.05, "all methods": {"on_each_member's_sign": {"agree": 3, "disagree": 0}, "on_each_pair's_order": {"agree": 3, "disagree": 0}}, "PBE0-D3(BJ) against ωB97M-V": {"on_each_member's_sign": {"agree": 3, "disagree": 0}, "on_each_pair's_order": {"agree": 3, "disagree": 0}, "mean_difference": 0.147, "mean_absolute_difference_as_percent_of_the_mean_size": 3.1, "mean_absolute_difference_in_changes_between_members_as_percent_of_their_mean_size": 6.5}, "r²SCAN-D4 against ωB97M-V": {"on_each_member's_sign": {"agree": 3, "disagree": 0}, "on_each_pair's_order": {"agree": 3, "disagree": 0}, "mean_difference": 0.273, "mean_absolute_difference_as_percent_of_the_mean_size": 5.7, "mean_absolute_difference_in_changes_between_members_as_percent_of_their_mean_size": 26.2}, "B2GP-PLYP-D3(BJ) against ωB97M-V": {"on_each_member's_sign": {"agree": 3, "disagree": 0}, "on_each_pair's_order": {"agree": 3, "disagree": 0}, "mean_difference": 1.14, "mean_absolute_difference_as_percent_of_the_mean_size": 23.8, "mean_absolute_difference_in_changes_between_members_as_percent_of_their_mean_size": 52.0}}}, {"quantity": "the threshold at 0 K of dissociative ionisation, in eV", "methods_and_checks": ["A threshold is the least energy that an electron has to bring for the parts at rest, with no barrier or resonance calculated, and a negative one means that the step gives out energy. Single points in PySCF, in a triple-zeta basis with diffuse functions (quadruple zeta for CCSD(T)), on ωB97X-D3(BJ) structures, with a shared spin–orbit shift and, unless the value is vertical, zero-point energy. A member may never have been made. Each ion has the lowest form that any start reached. Other isomers weren't searched for, and may lie lower. The check that follows covers only the members that are marked as within it. On 16 measured thresholds of dissociative ionisation (of halomethanes, three hydrides and three carbonyls), ωB97M-V is off by a mean of 0.25 eV (2.1%), which passes the limit of 3% that was set beforehand, as do its trends."], "members": [{"member": "e⁻ + V(NtBu)Br3 → VBr3⁺ + NtBu + 2 e⁻", "note": "The double hybrid lies 1.04 eV outside the other functionals' range for this value. Either side may be wrong, as where one determinant describes a species badly.", "ωB97M-V": 12.71, "PBE0-D3(BJ)": 12.61, "r²SCAN-D4": 12.75, "B2GP-PLYP-D3(BJ)": 13.79}, {"member": "e⁻ + Nb(NtBu)Br3 → NbBr3⁺ + NtBu + 2 e⁻", "ωB97M-V": 13.38, "PBE0-D3(BJ)": 13.26, "r²SCAN-D4": 13.19, "B2GP-PLYP-D3(BJ)": 13.78}], "agreement": {"margin": 0.05, "all methods": {"on_each_member's_sign": {"agree": 2, "disagree": 0}, "on_each_pair's_order": {"agree": 0, "disagree": 0, "too_close_to_tell": 1}}, "PBE0-D3(BJ) against ωB97M-V": {"on_each_member's_sign": {"agree": 2, "disagree": 0}, "on_each_pair's_order": {"agree": 1, "disagree": 0}, "mean_difference": -0.11, "mean_absolute_difference_as_percent_of_the_mean_size": 0.8, "mean_absolute_difference_in_changes_between_members_as_percent_of_their_mean_size": 3.0}, "r²SCAN-D4 against ωB97M-V": {"on_each_member's_sign": {"agree": 2, "disagree": 0}, "on_each_pair's_order": {"agree": 1, "disagree": 0}, "mean_difference": -0.075, "mean_absolute_difference_as_percent_of_the_mean_size": 0.9, "mean_absolute_difference_in_changes_between_members_as_percent_of_their_mean_size": 34.3}, "B2GP-PLYP-D3(BJ) against ωB97M-V": {"on_each_member's_sign": {"agree": 2, "disagree": 0}, "on_each_pair's_order": {"agree": 0, "disagree": 0, "too_close_to_tell": 1}, "mean_difference": 0.74, "mean_absolute_difference_as_percent_of_the_mean_size": 5.7, "mean_absolute_difference_in_changes_between_members_as_percent_of_their_mean_size": 101.5}}}, {"quantity": "the threshold at 0 K of dissociative attachment, with the electron on what remains, in eV", "methods_and_checks": ["A threshold is the least energy that an electron has to bring for the parts at rest, with no barrier or resonance calculated, and a negative one means that the step gives out energy. Single points in PySCF, in a triple-zeta basis with diffuse functions (quadruple zeta for CCSD(T)), on ωB97X-D3(BJ) structures, with a shared spin–orbit shift and, unless the value is vertical, zero-point energy. A member may never have been made. Each ion has the lowest form that any start reached. Other isomers weren't searched for, and may lie lower. Thresholds of attachment aren't checked against measurements."], "members": [{"member": "e⁻ + V(NtBu)Br3 → VBr3⁻ + NtBu", "note": "ωB97M-V lies 0.41 eV outside the other functionals' range for this value, so the main value is unsure. In smaller compounds of transition metals where it did so, CCSD(T) usually lay towards the others. The double hybrid lies 0.93 eV outside the other functionals' range for this value. Either side may be wrong, as where one determinant describes a species badly.", "ωB97M-V": 0.17, "PBE0-D3(BJ)": 0.58, "r²SCAN-D4": 1.4, "B2GP-PLYP-D3(BJ)": 2.33}, {"member": "e⁻ + Nb(NtBu)Br3 → NbBr3⁻ + NtBu", "ωB97M-V": 3.08, "PBE0-D3(BJ)": 3.22, "r²SCAN-D4": 3.39, "B2GP-PLYP-D3(BJ)": 3.99}], "agreement": {"margin": 0.05, "all methods": {"on_each_member's_sign": {"agree": 2, "disagree": 0}, "on_each_pair's_order": {"agree": 1, "disagree": 0}}, "PBE0-D3(BJ) against ωB97M-V": {"on_each_member's_sign": {"agree": 2, "disagree": 0}, "on_each_pair's_order": {"agree": 1, "disagree": 0}, "mean_difference": 0.275, "mean_absolute_difference_as_percent_of_the_mean_size": 16.9, "mean_absolute_difference_in_changes_between_members_as_percent_of_their_mean_size": 9.3}, "r²SCAN-D4 against ωB97M-V": {"on_each_member's_sign": {"agree": 2, "disagree": 0}, "on_each_pair's_order": {"agree": 1, "disagree": 0}, "mean_difference": 0.77, "mean_absolute_difference_as_percent_of_the_mean_size": 47.4, "mean_absolute_difference_in_changes_between_members_as_percent_of_their_mean_size": 31.6}, "B2GP-PLYP-D3(BJ) against ωB97M-V": {"on_each_member's_sign": {"agree": 2, "disagree": 0}, "on_each_pair's_order": {"agree": 1, "disagree": 0}, "mean_difference": 1.54, "mean_absolute_difference_as_percent_of_the_mean_size": 94.5, "mean_absolute_difference_in_changes_between_members_as_percent_of_their_mean_size": 43.0}}}]}